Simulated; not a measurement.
{"formula": "Cs3AcPu2Se6", "space_group": "C2/m", "property": "Bader charges", "method": {"name": "r²SCAN+rVV10, with Bader's analysis of the density", "program": "our DFT code", "known_error": "In our tests on over 100 crystals, our DFT code's and VASP's mean charges of an element differed by 0.01 e in the median, and by about 0.3 e at most, in perchlorates, where our DFT code's match a calculation with all the electrons."}, "notes": ["A Bader charge is not an oxidation state: in a salt it's usually smaller, and in an alloy it also counts how the atoms share the space.", "Our own script averages the atoms' charges, and gives any maximum of the density on a bond between two like atoms of a non-metal or metalloid to those atoms.", "The values leave out spin–orbit coupling.", "The remaining notes are on the crystal's structure and ground state.", "A partly filled 5f shell has several states in r²SCAN, and a calculation can end in one that is up to 0.1 eV per atom above the lowest, with another gap and another ranking of the magnetic orders.", "r²SCAN puts the filled 5f levels of plutonium too high and the empty ones too low, so the real gap may be much wider than r²SCAN's.", "With spin–orbit coupling a gap in r²SCAN+rVV10 is usually too narrow, so it needn't be nearer the real one than the gap without.", "r²SCAN+rVV10 can choose the wrong magnetic order, or give one to a crystal that really has none."], "caution": "The crystal's structure or ground state is in some doubt; see the notes after the results.", "values": {"mean_charges_e": {"Cs": 0.77, "Ac": 2.0, "Pu": 1.76, "Se": -1.31}, "mean_basin_volumes_Å3": {"Cs": 38.9, "Ac": 26.0, "Pu": 22.3, "Se": 39.2}}, "structure": {"cell": {"a": 7.664, "b": 13.275, "c": 8.693, "beta": 107.15}, "sites": [["Cs", "2a", 0, 0, 0], ["Cs", "4g", 0, 0.3365, 0], ["Ac", "2d", 0, 0.5, 0.5], ["Pu", "4h", 0, 0.167, 0.5], ["Se", "4i", 0.216, 0, 0.6906], ["Se", "8j", 0.2379, 0.3262, 0.6921]], "relaxed_in": "r²SCAN+rVV10", "starting_structure": "a calculated one from the Alexandria database"}, "ground_state": {"method": "r²SCAN+rVV10", "program": "our DFT code", "energy_above_hull_meV_per_atom": 9, "magnetic_order": "antiferromagnetic"}, "notes_on_the_results": {"notes": ["The remaining notes are on the crystal's structure and ground state.", "The ground state's moments on plutonium are the spins alone, without the orbital moments that spin–orbit coupling brings. The real moments on plutonium, and their order, may be quite different, or they may vanish.", "In its magnetic order, a distortion shifts atoms by up to 0.02 Å, which is averaged out in the structure that is given.", "The ground state's band edges weren't searched for again with spin–orbit coupling, so its gap with that may be too wide."]}, "run_times": {"this_property": ["Our DFT code, r²SCAN+rVV10 single point with Bader charges (48 atoms, 40 k-points, spin-polarised): 15 min on 32 vCPUs (Intel Xeon)."]}}